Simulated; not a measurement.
{"formula": "C6H4N4O2Zn", "space_group": "P2_12_12_1", "property": "spin–orbit splittings at the band edges", "method": {"name": "r²SCAN with spin–orbit coupling", "program": "dft", "known_error": "In our tests on 11 semiconductors with no atom heavier than tellurium, r²SCAN's split-off energies were typically 5% under the measured ones (in Carrier and Wei, arXiv:cond-mat/0403409), while its gaps are usually too narrow, and its spin splittings have had only one test against measurement (Sakano et al., arXiv:1205.3005)."}, "notes": ["The bands, and so the gap, were made self-consistent with spin–orbit coupling, with no atom moved.", "Coordinates of k are in the reciprocal axes of the conventional cell.", "The remaining notes are on the crystal's structure and ground state.", "r²SCAN makes azides too stable beside N₂. So an azide can seem stable though the real one would release energy by giving off N₂.", "The gap in r²SCAN+rVV10 is typically 20 to 30% too narrow, by our tests."], "caution": "The crystal's structure or ground state is in some doubt; see the notes after the results.", "structure": {"cell": {"a": 5.832, "b": 10.124, "c": 12.516}, "sites": [["Zn", "4a", 0.194, 0.1732, 0.012], ["C", "4a", 0.0279, 0.5434, 0.0147], ["C", "4a", 0.0579, 0.6461, 0.6872], ["C", "4a", 0.0556, 0.6113, 0.8037], ["C", "4a", 0.0985, 0.0177, 0.659], ["C", "4a", 0.1876, 0.6372, 0.9838], ["C", "4a", 0.2033, 0.671, 0.8765], ["O", "4a", 0.0882, 0.0889, 0.8713], ["O", "4a", 0.201, 0.7311, 0.6574], ["N", "4a", 0.1266, 0.6889, 0.4275], ["N", "4a", 0.1111, 0.9837, 0.5559], ["N", "4a", 0.1512, 0.6777, 0.3321], ["N", "4a", 0.1788, 0.6652, 0.2423], ["H", "4a", 0.0106, 0.513, 0.0973], ["H", "4a", 0.2116, 0.9671, 0.714], ["H", "4a", 0.1723, 0.2575, 0.3484], ["H", "4a", 0.2021, 0.3191, 0.5436]], "relaxed_in": "r²SCAN+rVV10", "starting_structure": "a measured one from the Crystallography Open Database"}, "values": {"r²SCAN_gap_without_the_coupling_eV": 3.34, "r²SCAN_gap_with_the_coupling_eV": 3.34, "valence_top_at": "near k = (0, 0, 0.17)", "conduction_bottom_at": "near k = (0.33, 0, 0)", "valence_spin_splitting_meV": 3, "valence_spin_splitting_coefficient_α_eV_Å": "under 0.05", "conduction_spin_splitting_meV": 0}, "ground_state": {"method": "r²SCAN+rVV10", "program": "dft", "energy_above_hull_meV_per_atom": 269, "magnetic_order": "none"}, "notes_on_the_results": {"notes": ["Without the coupling, neither edge is a threefold level that lies clear of the other bands, so no split-off energy is given.", "Spins at the valence edge: the band's two branches lie 3.2 meV apart. The edge lies 0.084 Å⁻¹ from Γ, where time reversal makes them meet, and 1.5 meV higher than the band there. Near Γ they have no splitting that is linear in k, or one with a coefficient under 0.05 eV Å. The fit gives about 0.022, which is too small to be resolved here.", "Spins at the conduction edge: the band's two branches lie within 1 meV of each other. The edge lies 0.180 Å⁻¹ from the zone-boundary point k = (0.5, 0, 0), where time reversal makes them meet, and 23 meV lower than the band there. That is more than the splitting, so the edge has been moved by something else, and no linear coefficient describes it.", "The remaining notes are on the crystal's structure and ground state.", "Its volume ends 7% smaller than in the measured structure from which it began."]}, "run_times": {"this_property": ["r²SCAN single point, 2 runs (68 atoms): 12 s (16 k-points) and 22 s (60 k-points) on 16 vCPUs (AMD EPYC).", "r²SCAN single point with band energies, 2 runs (68 atoms, 16 k-points): 17 s (bands at 12 k-points) and 32 s (bands at 41 k-points) on 16 vCPUs (AMD EPYC).", "r²SCAN+SOC single point with band energies (68 atoms, 16 k-points, with a search for the band edges over many further k-points): 4.6 min on 16 vCPUs (AMD EPYC).", "Together these used 95 vCPU-minutes."]}}